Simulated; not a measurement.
{"formula": "Ba2SnO2Se2", "space_group": "I4/mmm", "property": "orbital make-up of the electronic states", "method": {"name": "r²SCAN, with Löwdin's projections of the states", "program": "our DFT code", "known_error": "In our tests on 61 crystals, our DFT code and VASP agreed within 0.05 eV on a centre and 1 point on a share nine times in ten, but another choice of orbitals often changes a share by 10 to 60% of itself, and typically moves a centre by 0.1 eV, or by 0.3 for an early metal's d and 0.7 for a metal's p."}, "notes": ["Our DFT code projects the states on free atoms' orbitals, made orthogonal by Löwdin's method, and our own script averages over energy, so counts and shares are approximate.", "A shell's centre is the mean energy of the middle 80% of its filled states, over all its element's atoms, and its marks are the means around their 10% and 90% points. Its count includes its share of the bonds, so a formally empty shell has one too.", "What a shell has below the lowest energy that is counted, as in the 2s bands of N, O and F, is left out, so its count can be short.", "Energies are from the valence-band top, and states are counted down to −12 eV, or −17 for Ba 5p and Sn 5s. A shell may have gaps between its marks, so its centre is a mean and needn't be a level. Weight in a distant band can pull a mark far out, and the centre too.", "The shares of the highest filled and the lowest empty state are means over any states that are degenerate with them. Those within 0.3 eV can differ, since a flatter band nearby can outweigh that state.", "The rest of the states lies in shells that aren't named, such as most elements' outer s, or in no orbital, as between the atoms. Most metals' empty p shells aren't projected on, so their neighbours' counts and shares take in part of that weight.", "The empty d shell of Ba is projected on for the shares, and not for the counts.", "The d shell of Ba is wide enough to take in part of the neighbours' states, so its weight in the filled states can be too high.", "These states are calculated without spin–orbit coupling, which would split Ba 5p, Se 4p and Sn 5p.", "The remaining notes are on the crystal's structure and ground state.", "With spin–orbit coupling a gap in r²SCAN is usually too narrow, so it needn't be nearer the real one than the gap without."], "caution": "The crystal's structure or ground state is in some doubt; see the notes after the results.", "values": {"filled_shells": {"Ba 5p": {"electrons_per_atom": 5.9, "centre_eV": -11.52, "lower_mark_eV": -12.4, "upper_mark_eV": -10.4}, "Sn 5s": {"electrons_per_atom": 1.0, "centre_eV": -6.86, "lower_mark_eV": -10.1, "upper_mark_eV": -3.9}, "Sn 5p": {"electrons_per_atom": 1.2, "centre_eV": -3.77, "lower_mark_eV": -7.6, "upper_mark_eV": -2.1}, "O 2p": {"electrons_per_atom": 5.2, "centre_eV": -2.39, "lower_mark_eV": -5.2, "upper_mark_eV": -1.0}, "Se 4p": {"electrons_per_atom": 5.1, "centre_eV": -1.25, "lower_mark_eV": -3.5, "upper_mark_eV": -0.4}}, "shares_within_0.3_eV_of_the_valence_band_top_percent": {"Se 4p": 84, "O 2p": 7, "Ba 5d": 4, "the rest": 4}, "shares_within_0.3_eV_of_the_conduction_band_bottom_percent": {"Se 4p": 35, "Sn 5s": 31, "Ba 5d": 17, "O 2p": 3, "Sn 5p": 1, "the rest": 13}, "shares_of_the_highest_filled_state_percent": {"Se 4p": 90, "O 2p": 6, "the rest": 4}, "shares_of_the_lowest_empty_state_percent": {"Se 4p": 35, "Sn 5s": 31, "Ba 5d": 18, "the rest": 16}}, "structure": {"cell": {"a": 4.44, "c": 16.037}, "sites": [["Ba", "4e", 0, 0, 0.3802], ["Sn", "2a", 0, 0, 0], ["O", "4c", 0, 0.5, 0], ["Se", "4e", 0, 0, 0.164]], "relaxed_in": "r²SCAN", "starting_structure": "a calculated one from the Alexandria database"}, "ground_state": {"method": "r²SCAN", "program": "our DFT code", "energy_above_hull_meV_per_atom": 88, "magnetic_order": "none"}, "notes_on_the_results": {"notes": ["The highest energy at which Ba 5p holds most of the states is −10.33 eV, and the next band begins 2.35 eV above that.", "The remaining notes are on the crystal's structure and ground state.", "In r²SCAN, a gap as narrow as this crystal's is often half the real one, or less."]}, "run_times": {"this_property": ["Our DFT code, r²SCAN single point with density of states, 2 runs (7 atoms, 7×7×7 k-mesh, 13×13×13 k-mesh for the density of states): 13 to 14 s each on 16 vCPUs (AMD EPYC).", "Of these, the runs added for the analysis of the shells (methods run: r²SCAN) used 3.7 vCPU-minutes.", "Of these, the runs added for the analysis of the band edges (methods run: r²SCAN) used 3.5 vCPU-minutes.", "A calculation may also rest on runs that weren't added for it."]}}